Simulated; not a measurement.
{"material": "amorphous SiO₂/largely crystalline HfO₂ with an oxide layer of 50% Ga and 50% Ta", "family": "dipole layers between amorphous silica and largely crystalline hafnia", "design": {"dopant": "Ta", "codopant": "Ga", "share": 50}, "added_cations_1e14_per_cm2": {"Ga": 3.63, "Ta": 3.63}, "method": "Learned potentials made this structure. NEP89 quenched the two films, and PET-MAD relaxed them, and then, with every mass set to 25 u, melted the middle of the stack at 5000 K, held it at 3200 K for 4.5 ps, cooled it to 1400 K in 9 ps and then to 100 K, and relaxed it. r²SCAN at 500 eV (PAW, Γ point, dipole correction) then relaxed it for up to 12 steps, towards 0.12 eV/Å. Atoms tagged 0 stayed where the potentials put them, and those tagged 2 moved as one body. The undoped stacks' and crystalline oxides' values were calculated beforehand in the DFT code, with the same PAW files. A threshold shift is the vacuum step of a blank, which is the same stack with a layer of HfO₂, less this stack's.", "check_against_measurements": "This method missed its check: for six elements, differences between mean shifts were 0.32 V off, where 0.25 was allowed and predicting no change gives 0.44. That supports a large change's direction, and not its size. The other quantities are unchecked. No measured shift was compared for Ga.", "limits": "There is no silicon channel, gate metal or fixed charge, and the layer was put at the interface by hand. The potentials have no explicit long-range electrostatics. PET-MAD's energies favour large dipoles more than r²SCAN's do, so it probably exaggerates differences between layers. The slab's free faces can set its gap. The melt's height is fixed by an assumed volume for each oxide, which the added thickness mostly repeats.", "note": "This is one small glass. Its step scatters from glass to glass by 0.6 to 1.2 V, depending on the layer, so only the mean of many is a prediction. A state's shares are as the DFT code divides it among the atoms, and another division would give other shares.", "zero_of_the_shifts": "The blank only adds HfO₂ to HfO₂, which should shift nothing, yet its vacuum step lies 0.26 ± 0.05 V from that of the stack with no layer, for an unknown cause. So the zero of these shifts is unsure by about that much, and those from the blank were mostly more negative than the measured ones.", "threshold_shift_of_all_cells_V": {"mean": 0.022, "standard_error": 0.058, "cells": 127, "mean_from_the_stack_with_no_layer": 0.29}, "r2SCAN": {"vacuum_step_hafnia_less_silica_eV": -1.325, "slab_gap_eV": 4.367, "highest_filled_state_shares": {"O": 0.95, "Si": 0.0, "Hf": 0.03, "Ta": 0.01, "Ga": 0.01}, "lowest_empty_state_shares": {"O": 0.35, "Si": 0.0, "Hf": 0.06, "Ta": 0.56, "Ga": 0.04}, "threshold_shift_V": -0.089, "largest_force_left_eV_per_angstrom": 0.076, "dopants": {"Ga": {"effective_coordination_number": 4.21, "oxygen_bond_angstrom": 1.874, "share_of_its_oxygens_on_Si": 0.06, "share_of_its_oxygens_on_Hf": 0.81}, "Ta": {"effective_coordination_number": 4.68, "oxygen_bond_angstrom": 1.92, "share_of_its_oxygens_on_Si": 0.17, "share_of_its_oxygens_on_Hf": 0.67}}, "Si_O_Si_bridges": 46, "oxygens_on_one_Si": 4, "O_O_bonds": 0}, "structure_from_the_learned_potentials": {"cell_angstrom": [10.5, 10.5, 29.0], "elements": "O O O O O Si Si O Si Si Si O Si Si O O O Si O Si Si O O Si Si Si O O O O O Si O O O O O O O O Si O O O Si O O O O O O O O Si O O O Si Si O Si Si Si O Si O Si O O O O O Hf O O O Hf O Hf O O O O O O O Hf O O O Hf Hf O O O O Hf O O O O O O Hf Hf O Hf O Hf O O Hf O O Hf Hf O O Hf O Hf O Hf O Hf O Hf O O Hf O Hf O O Hf O O O O O O O Hf Hf Ta Ta O O O O Ga O Ta O O O Ga Ga O O O O O Ta O Ga O O", "tags": "101011000000111100101101001100010011001110100001010111001011010010110110211222221212112212212221212111111112222111222112211211122212121221211211111111111111111111111111", "positions_angstrom": [[9.642, 7.492, 9.986], [6.463, 9.793, 5.165], [8.411, 6.532, 11.992], [7.145, 3.904, 5.546], [5.728, 2.354, 13.021], [9.338, 0.84, 8.931], [5.062, 9.721, 6.003], [4.737, 3.018, 6.089], [2.286, 0.317, 6.083], [1.471, 7.931, 7.352], [6.609, 5.971, 8.438], [3.157, 4.156, 7.819], [1.923, 5.562, 11.817], [9.576, 6.185, 10.942], [1.344, 8.207, 8.91], [2.436, 5.525, 15.217], [5.326, 6.929, 8.064], [5.747, 4.28, 6.281], [2.731, 6.902, 12.332], [3.699, 2.698, 7.279], [0.233, 8.679, 9.967], [4.772, 3.486, 10.877], [3.79, 0.089, 5.447], [5.402, 3.764, 12.368], [8.681, 3.822, 6.114], [6.807, 9.943, 8.432], [10.0, 10.089, 9.712], [3.88, 8.546, 10.649], [4.597, 8.189, 5.893], [6.177, 4.528, 7.832], [0.676, 4.201, 8.458], [3.998, 2.269, 10.095], [8.748, 3.639, 7.734], [8.982, 10.395, 5.226], [0.388, 6.01, 11.813], [6.826, 5.926, 9.978], [1.889, 9.407, 6.794], [8.011, 6.479, 7.717], [9.724, 2.239, 9.66], [7.701, 0.712, 8.933], [2.149, 4.147, 9.114], [4.516, 2.015, 8.498], [6.691, 4.707, 12.206], [9.978, 0.842, 7.442], [9.97, 1.032, 5.826], [5.452, 10.163, 7.542], [8.366, 7.775, 5.403], [2.446, 2.733, 9.876], [2.732, 6.909, 7.099], [1.119, 8.734, 11.305], [0.962, 0.732, 5.218], [2.028, 4.337, 12.852], [3.987, 1.05, 11.187], [2.643, 8.437, 11.736], [9.45, 2.54, 5.467], [2.49, 1.681, 6.956], [5.904, 7.346, 11.837], [7.912, 9.303, 5.744], [5.45, 8.698, 11.067], [6.366, 9.138, 9.798], [9.066, 6.73, 6.458], [6.927, 6.137, 11.558], [4.341, 6.862, 6.754], [4.889, 5.607, 5.849], [4.161, 0.225, 12.594], [9.337, 5.275, 5.776], [9.719, 3.729, 9.012], [5.518, 9.782, 12.338], [0.046, 7.358, 6.788], [2.36, 5.284, 10.258], [9.286, 4.821, 10.113], [7.828, 9.237, 7.378], [9.581, 9.391, 22.295], [0.966, 4.369, 19.027], [0.717, 3.953, 16.544], [0.194, 0.641, 22.016], [6.913, 7.64, 23.386], [5.761, 2.391, 23.825], [4.322, 2.389, 22.306], [2.953, 9.382, 23.768], [9.309, 9.334, 20.256], [0.509, 5.891, 23.831], [9.547, 7.826, 18.227], [5.762, 5.894, 23.825], [7.229, 6.852, 17.822], [9.321, 2.45, 20.042], [6.913, 4.142, 23.391], [2.952, 5.886, 23.779], [4.111, 9.539, 20.095], [0.195, 4.139, 22.019], [9.578, 2.391, 22.298], [2.985, 7.747, 19.62], [2.916, 0.639, 21.82], [5.442, 4.139, 22.009], [2.953, 2.381, 23.784], [6.98, 0.543, 15.039], [9.58, 5.891, 22.294], [4.06, 2.409, 20.228], [0.509, 2.388, 23.835], [9.382, 2.035, 16.443], [4.219, 9.904, 16.337], [4.459, 0.986, 18.235], [4.344, 0.553, 14.18], [5.385, 5.742, 18.348], [5.707, 9.327, 14.86], [6.866, 9.264, 19.64], [7.967, 7.515, 19.684], [5.443, 7.637, 22.0], [4.324, 5.887, 22.305], [2.919, 7.627, 21.82], [8.2, 2.395, 23.763], [10.43, 5.872, 18.135], [2.067, 1.347, 17.478], [3.85, 5.867, 20.114], [1.661, 7.636, 23.405], [1.66, 4.136, 23.411], [8.169, 4.141, 21.806], [9.068, 9.366, 16.195], [9.022, 3.976, 15.842], [8.169, 0.645, 21.806], [6.91, 0.642, 23.389], [4.032, 4.067, 18.278], [2.836, 0.725, 19.58], [8.2, 9.392, 23.756], [2.742, 4.017, 19.77], [9.846, 0.543, 18.427], [8.124, 0.658, 19.666], [2.917, 4.129, 21.827], [0.51, 9.389, 23.832], [4.326, 9.387, 22.297], [10.186, 3.872, 14.188], [1.662, 0.637, 23.407], [9.15, 4.101, 18.022], [0.197, 7.642, 22.011], [7.897, 4.066, 19.675], [5.762, 9.391, 23.819], [8.201, 5.895, 23.758], [1.712, 9.476, 19.289], [8.171, 7.639, 21.804], [9.357, 5.879, 20.004], [6.513, 4.02, 18.172], [5.44, 0.641, 22.004], [0.181, 2.511, 18.214], [5.463, 9.635, 18.241], [1.46, 3.881, 14.71], [3.476, 1.177, 16.139], [4.57, 4.718, 13.433], [6.706, 5.858, 20.007], [4.43, 7.804, 14.422], [1.603, 6.879, 18.534], [6.215, 2.22, 14.777], [4.539, 7.714, 18.343], [8.133, 7.739, 16.255], [4.854, 2.387, 16.096], [7.266, 7.861, 14.624], [1.53, 2.18, 19.828], [5.357, 2.619, 18.702], [10.472, 9.344, 18.789], [9.313, 6.112, 16.224], [6.795, 2.264, 19.92], [2.273, 2.196, 14.92], [7.294, 3.601, 15.159], [7.119, 0.605, 17.883], [4.186, 6.008, 14.763], [6.463, 8.87, 16.672], [8.298, 0.544, 16.411], [5.141, 5.753, 16.275], [2.915, 9.68, 12.726]]}, "structure_after_r2SCAN": {"cell_angstrom": [10.5, 10.5, 29.0], "elements": "O O O O O Si Si O Si Si Si O Si Si O O O Si O Si Si O O Si Si Si O O O O O Si O O O O O O O O Si O O O Si O O O O O O O O Si O O O Si Si O Si Si Si O Si O Si O O O O O Hf O O O Hf O Hf O O O O O O O Hf O O O Hf Hf O O O O Hf O O O O O O Hf Hf O Hf O Hf O O Hf O O Hf Hf O O Hf O Hf O Hf O Hf O Hf O O Hf O Hf O O Hf O O O O O O O Hf Hf Ta Ta O O O O Ga O Ta O O O Ga Ga O O O O O Ta O Ga O O", "tags": "101011000000111100101101001100010011001110100001010111001011010010110110211222221212112212212221212111111112222111222112211211122212121221211211111111111111111111111111", "positions_angstrom": [[9.665, 7.468, 9.972], [6.463, 9.793, 5.165], [8.449, 6.537, 11.992], [7.145, 3.904, 5.546], [5.728, 2.379, 12.937], [9.338, 0.834, 8.931], [5.062, 9.721, 6.003], [4.737, 3.018, 6.089], [2.286, 0.317, 6.083], [1.471, 7.931, 7.352], [6.609, 5.971, 8.438], [3.157, 4.156, 7.819], [1.965, 5.573, 11.752], [9.605, 6.17, 10.938], [1.353, 8.218, 8.908], [2.446, 5.584, 15.054], [5.326, 6.929, 8.064], [5.747, 4.28, 6.281], [2.76, 6.907, 12.309], [3.699, 2.698, 7.279], [0.236, 8.671, 9.963], [4.777, 3.525, 10.814], [3.79, 0.089, 5.447], [5.437, 3.795, 12.287], [8.681, 3.822, 6.114], [6.807, 9.943, 8.432], [9.992, 10.073, 9.706], [3.896, 8.531, 10.619], [4.597, 8.189, 5.893], [6.177, 4.528, 7.832], [0.676, 4.201, 8.458], [3.998, 2.296, 10.073], [8.748, 3.639, 7.734], [8.982, 10.395, 5.226], [0.424, 5.996, 11.798], [6.866, 5.966, 9.966], [1.889, 9.407, 6.794], [8.011, 6.479, 7.717], [9.731, 2.23, 9.656], [7.7, 0.714, 8.929], [2.151, 4.163, 9.1], [4.516, 2.015, 8.498], [6.767, 4.676, 12.122], [9.978, 0.842, 7.442], [9.97, 1.032, 5.826], [5.452, 10.163, 7.542], [8.366, 7.775, 5.403], [2.444, 2.76, 9.879], [2.732, 6.909, 7.099], [1.125, 8.72, 11.299], [0.962, 0.732, 5.218], [2.132, 4.303, 12.711], [3.997, 1.064, 11.137], [2.658, 8.44, 11.708], [9.45, 2.54, 5.467], [2.49, 1.681, 6.956], [5.927, 7.338, 11.825], [7.912, 9.303, 5.744], [5.465, 8.674, 11.037], [6.388, 9.109, 9.779], [9.066, 6.73, 6.458], [6.97, 6.143, 11.547], [4.341, 6.862, 6.754], [4.889, 5.607, 5.849], [4.18, 0.236, 12.527], [9.337, 5.275, 5.776], [9.723, 3.72, 9.012], [5.541, 9.795, 12.27], [0.046, 7.358, 6.788], [2.382, 5.345, 10.186], [9.294, 4.804, 10.121], [7.828, 9.237, 7.378], [9.647, 9.435, 22.101], [1.03, 4.415, 18.865], [0.796, 4.0, 16.398], [0.259, 0.685, 21.822], [6.978, 7.684, 23.192], [5.827, 2.435, 23.631], [4.387, 2.433, 22.112], [3.019, 9.426, 23.574], [9.401, 9.371, 20.061], [0.574, 5.935, 23.637], [9.62, 7.865, 18.03], [5.827, 5.938, 23.631], [7.324, 6.864, 17.638], [9.399, 2.498, 19.851], [6.979, 4.185, 23.197], [3.017, 5.93, 23.585], [4.189, 9.585, 19.901], [0.26, 4.183, 21.825], [9.644, 2.435, 22.104], [3.066, 7.792, 19.428], [2.982, 0.683, 21.626], [5.507, 4.183, 21.815], [3.018, 2.425, 23.59], [7.053, 0.583, 14.884], [9.645, 5.935, 22.1], [4.135, 2.46, 20.036], [0.575, 2.432, 23.641], [9.458, 2.079, 16.265], [4.325, 9.932, 16.219], [4.546, 1.028, 18.07], [4.386, 0.576, 14.095], [5.453, 5.787, 18.174], [5.795, 9.356, 14.728], [6.959, 9.307, 19.461], [8.045, 7.554, 19.495], [5.508, 7.681, 21.806], [4.39, 5.931, 22.111], [2.984, 7.671, 21.626], [8.266, 2.439, 23.569], [10.515, 5.906, 17.946], [2.154, 1.371, 17.328], [3.923, 5.912, 19.921], [1.727, 7.68, 23.211], [1.725, 4.18, 23.217], [8.235, 4.185, 21.612], [9.151, 9.401, 16.01], [9.102, 4.016, 15.664], [8.234, 0.689, 21.612], [6.976, 0.686, 23.195], [4.099, 4.113, 18.085], [2.905, 0.769, 19.395], [8.266, 9.436, 23.562], [2.815, 4.065, 19.584], [9.933, 0.582, 18.251], [8.208, 0.703, 19.474], [2.982, 4.173, 21.633], [0.576, 9.433, 23.638], [4.392, 9.431, 22.103], [10.28, 3.87, 14.026], [1.727, 0.681, 23.213], [9.221, 4.152, 17.834], [0.263, 7.686, 21.817], [7.974, 4.12, 19.482], [5.827, 9.435, 23.625], [8.267, 5.939, 23.564], [1.791, 9.514, 19.097], [8.237, 7.683, 21.61], [9.435, 5.926, 19.817], [6.588, 4.071, 17.986], [5.505, 0.685, 21.81], [0.26, 2.555, 18.054], [5.545, 9.676, 18.074], [1.544, 3.889, 14.573], [3.58, 1.207, 16.006], [4.632, 4.797, 13.313], [6.776, 5.907, 19.825], [4.452, 7.891, 14.304], [1.682, 6.922, 18.346], [6.306, 2.269, 14.66], [4.622, 7.756, 18.164], [8.22, 7.77, 16.079], [4.954, 2.427, 15.973], [7.325, 7.888, 14.456], [1.611, 2.23, 19.652], [5.433, 2.67, 18.501], [10.554, 9.377, 18.586], [9.398, 6.146, 16.029], [6.876, 2.305, 19.718], [2.368, 2.217, 14.786], [7.37, 3.669, 14.985], [7.209, 0.643, 17.695], [4.191, 6.093, 14.614], [6.57, 8.901, 16.524], [8.398, 0.576, 16.231], [5.161, 5.816, 16.108], [2.932, 9.699, 12.67]]}, "run_times": ["melt and quench of 2 cells with the learned potential PET-MAD, 64 runs (168 atoms): 1,980 to 5,431 s each on 4 vCPUs (AMD EPYC, Intel Xeon).", "r²SCAN relaxation, 128 runs (168 atoms): 87 to 1,129 s each on 16 vCPUs (AMD EPYC, Intel Xeon).", "HSE06 single point, 4 runs (168 atoms): 411 to 964 s each on 16 vCPUs (AMD EPYC, Intel Xeon)."]}